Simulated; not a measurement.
{"formula": "K2Hg2(SO3)Cl4", "space_group": "P2_1/m", "property": "band gap under pressure", "method": {"name": "r²SCAN, from cells of slightly less and more volume with the shape and atoms relaxed, at 0 K", "program": "dft", "known_error": "In our tests of r²SCAN on nine mostly stiff crystals without moments, the gap's dE/d ln V was on average 1.0 eV from the measured one and its dE/dP 7 meV per GPa, though a soft crystal's error per GPa can be many times that."}, "notes": ["The slopes leave out spin–orbit coupling, which can change them.", "The remaining notes are on the crystal's structure and ground state.", "The gap in r²SCAN is typically 20 to 30% too narrow, by our tests."], "caution": "Some of these results are doubtful; see the notes after them.", "values": {"gap_slope_with_pressure_meV_per_GPa": -44.5, "gap_slope_with_log_volume_eV": 0.97, "least_direct_gap_slope_with_log_volume_eV": 0.77, "hydrostatic_bulk_modulus_GPa": 21.9}, "structure": {"cell": {"a": 9.612, "b": 5.997, "c": 10.253, "beta": 110.57}, "sites": [["K", "2e", 0.1014, 0.25, 0.1776], ["K", "2e", 0.628, 0.25, 0.9444], ["Hg", "2e", 0.0857, 0.25, 0.6336], ["Hg", "2e", 0.613, 0.25, 0.4723], ["O", "2e", 0.3521, 0.25, 0.9184], ["O", "4f", 0.1384, 0.0471, 0.9331], ["S", "2e", 0.1905, 0.25, 0.8823], ["Cl", "2e", 0.3382, 0.25, 0.5325], ["Cl", "2e", 0.4793, 0.25, 0.2311], ["Cl", "2e", 0.7769, 0.25, 0.7085], ["Cl", "2e", 0.9185, 0.25, 0.391]], "relaxed_in": "r²SCAN", "starting_structure": "a calculated one from the Materials Project"}, "ground_state": {"method": "r²SCAN", "program": "dft", "energy_above_hull_meV_per_atom": 36, "band_gap_eV": 2.7, "band_gap_with_spin_orbit_eV": 2.7, "magnetic_order": "none"}, "notes_on_the_results": {"notes": ["With 2% less and more volume (steps of 0.02 in ln V), and the shape and atoms relaxed, the pressure changes by +0.46 and −0.41 GPa, which is a bulk modulus of 21.9 GPa. Each 1% of volume changes a by 0.39%, b by 0.34% and c by 0.35%, and the angles too.", "The r²SCAN gap changes by −19 meV when squeezed and by +20 meV when stretched, so dE/d ln V is 0.97 eV and dE/dP is −44.5 meV per GPa.", "The least direct gap changes by −16 meV when squeezed and by +15 meV when stretched, so its dE/d ln V is 0.77 eV and its dE/dP is −35.0 meV per GPa.", "A slope of under 1 eV in the volume is within the method's error, so even its sign is unsure."]}, "run_times": {"this_property": ["r²SCAN relaxation in a fixed cell, 9 runs (24 atoms, 80 k-points): from 16 s (1 step) to 58 s (7 steps) on 16 vCPUs (AMD EPYC), summing to 5.9 min.", "r²SCAN single point with band energies, 3 runs (24 atoms, 16 k-points, bands at 37 k-points): 13 to 15 s each on 16 vCPUs (AMD EPYC), summing to 43 s.", "Together these used 1.8 vCPU-hours."]}}